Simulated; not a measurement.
{"formula": "Ca2TaWO6", "space_group": "R3", "property": "lattice thermal conductivity", "of": {"temperature_K": 300}, "method": {"name": "the phonons' Boltzmann equation with three-phonon, four-phonon and isotope scattering but none by spins, and wave-like tunnelling between branches, on forces from r²SCAN+U", "program": "The DFT code, phono3py 4.13 and FourPhonon 1.3, with our own scripts for the force constants", "known_error": "In our test of r²SCAN near 300 K on 7 crystals with such strongly damped phonons, it was typically a factor of 1.4 from the measured value, and mostly too low. None of those was a metal or a magnet, or held hydrogen."}, "notes": ["The crystal is taken as perfectly ordered, and any mixing of its elements on one kind of site, as in a solid solution, would usually lower the conductivity, and greatly if their masses differ widely.", "The conductivity is a mean over directions, for the perfect lattice as it is at 0 K, whether or not that survives to this temperature.", "The force constants were fitted to the forces in 70 randomly displaced supercells, with Born charges found by perturbation theory with PBEsol+U, on the crystal as relaxed in that, with a U of 6.2 eV on W.", "The forces are those of the antiferromagnetic state that was calculated, at 0 K. Heat that the spins carry is left out, and so is their scattering of phonons. That scattering would lower the lattice's part, above all where the spins are disordered. In our test at 300 K, MnF₂, MnO and MnTe, and NiO and Fe₂O₃ with a U, came out at 0.7 to 1.4 times their measured conductivities, but Cr₂O₃ at 3.4 times.", "The strongest bonds set the cubic forces' share, which says little of a loosely held atom.", "The carriers' medians are weighted by the heat that each mode carries, and that of the free path needn't be the product of the other two. These medians follow whichever modes still carry the heat, so more scattering can raise them.", "Branches are counted from the lowest at each wavevector.", "The phonons' mesh has 1,215 wavevectors, and a listed mode's share of the heat is that of all its equivalent wavevectors together. The modes nearest Γ also stand for the longer waves that the mesh misses, so their shares, and those of the lowest frequencies, depend on the mesh.", "Tunnelling between branches is in the conductivity, and is left out of the shares of the heat and of the medians.", "An element's sites are numbered in the order in which the structure lists them.", "The heat capacity and the diffusivity too are the vibrations' alone.", "Wavevectors q are in the reciprocal axes of the conventional cell.", "The values leave out spin–orbit coupling.", "The remaining notes are on the crystal's structure and ground state.", "The gap in r²SCAN+U may be too narrow, but a U on Mo or W can also open a gap in a crystal that is really a metal.", "The magnetic orders were compared without spin–orbit coupling, which is strong on W, and can change which is lowest.", "r²SCAN+U can choose the wrong magnetic order, or give one to a crystal that really has none."], "caution": "Some of these results are doubtful; see the notes after them.", "structure": {"cell": {"a": 5.61, "c": 13.734}, "sites": [["Ca", "3a", 0, 0, 0], ["Ca", "3a", 0, 0, 0.4978], ["Ta", "3a", 0, 0, 0.2313], ["W", "3a", 0, 0, 0.7311], ["O", "9b", 0.0062, 0.4143, 0.9744], ["O", "9b", 0.0861, 0.7305, 0.8102]], "relaxed_in": "r²SCAN+U (U = 3 eV on W)", "starting_structure": "a calculated one from the Alexandria database"}, "values": {"conductivity_W_per_m_K": 3.3, "conductivity_by_axis_W_per_m_K": {"a": 3.5, "b": 3.5, "c": 2.9}, "isotopically_pure_conductivity_W_per_m_K": 3.3, "conductivity_in_100_nm_grains_W_per_m_K": 2.6, "conductivity_by_axis_within_one_100_nm_grain_W_per_m_K": {"a": 2.9, "b": 2.9, "c": 2.2}, "frequency_below_which_heat_is_carried_in_100_nm_grains_cm-1": {"50%": 75, "90%": 352}, "percent_of_heat_by_the_lowest_three_branches_in_100_nm_grains": 67, "lattice_thermal_diffusivity_mm2_per_s": 1.2, "isochoric_heat_capacity_MJ_per_m3_K": 2.64, "heat_carriers": {"median_free_path_nm": 17, "median_speed_km_per_s": 3.1, "median_lifetime_ps": 4.6, "percent_of_heat_capacity_that_carries_half_the_heat": 0.75}, "frequency_below_which_heat_is_carried_cm-1": {"50%": 60, "90%": 278}, "percent_of_heat_by_frequency_cm-1": {"0 to 50": 40, "50 to 100": 34, "100 to 150": 6, "150 to 200": 6, "200 to 250": 3, "250 to 300": 2, "300 to 350": 1, "350 to 400": 1, "400 to 450": 2, "over 450": 5}, "percent_of_heat_by_branch": {"1": 24, "2": 27, "3": 24, "4": 1, "5": 1, "6": 2, "7 to 30": 21}, "modes_that_carry_the_most_heat": [{"branch": 3, "at": "q = (1/9, 0, 0)", "equivalent_wavevectors": 6, "frequency_cm-1": 49, "speed_km_per_s": 6.4, "lifetime_ps": 14, "percent_of_heat": 6.9}, {"branch": 1, "at": "q = (1/9, 0, 0)", "equivalent_wavevectors": 6, "frequency_cm-1": 24, "speed_km_per_s": 3.6, "lifetime_ps": 37, "percent_of_heat": 5.8}, {"branch": 3, "at": "q = (0, 0, 1/5)", "equivalent_wavevectors": 2, "frequency_cm-1": 25, "speed_km_per_s": 5.1, "lifetime_ps": 60, "percent_of_heat": 3.8}, {"branch": 2, "at": "q = (1/9, 0, 0)", "equivalent_wavevectors": 6, "frequency_cm-1": 28, "speed_km_per_s": 3.8, "lifetime_ps": 16, "percent_of_heat": 2.9}, {"branch": 3, "at": "q = (0, 1/9, 1/5)", "equivalent_wavevectors": 6, "frequency_cm-1": 60, "speed_km_per_s": 6.3, "lifetime_ps": 7.3, "percent_of_heat": 2.8}, {"branch": 2, "at": "q = (1/9, 0, 1/5)", "equivalent_wavevectors": 6, "frequency_cm-1": 34, "speed_km_per_s": 3.9, "lifetime_ps": 19, "percent_of_heat": 2.8}, {"branch": 3, "at": "q = (1/9, 0, 1/5)", "equivalent_wavevectors": 6, "frequency_cm-1": 54, "speed_km_per_s": 5.6, "lifetime_ps": 8.1, "percent_of_heat": 2.5}, {"branch": 2, "at": "q = (0, 1/9, 1/5)", "equivalent_wavevectors": 6, "frequency_cm-1": 26, "speed_km_per_s": 2.9, "lifetime_ps": 22, "percent_of_heat": 1.8}], "heat_capacity_weighted_anharmonic_linewidth_percent_of_frequency": 4.2, "cubic_forces_at_classical_thermal_displacements_percent_of_harmonic": 15, "four_phonon_percent_of_heat_carrying_phonons_scattering": 12, "tunnelling_percent_of_conductivity": 17}, "ground_state": {"method": "r²SCAN+U", "program": "dft", "energy_above_hull_meV_per_atom": 92, "magnetic_order": "antiferromagnetic"}, "notes_on_the_results": {"notes": ["The conductivity would be 12% higher without four-phonon scattering, and unchanged in the relaxation-time approximation.", "Our own correction for the longest sound waves, which phono3py's mesh samples poorly, gives 11% of the conductivity.", "The grains' walls are taken to scatter every phonon. The conductivity in grains includes 0.55 W/(m K) of tunnelling, which was calculated again with the walls' scattering added to the modes' widths. The values by axis within one grain include tunnelling.", "Tunnelling isn't calculated again for the mean values without four-phonon scattering and with one isotope of each element, but is held at 0.55 W/(m K).", "By the fitted force constants, the lowest optical mode at Γ is 114 cm⁻¹, moving the atoms mostly along c, with 83% of its kinetic energy on Ca (80% on Ca2) and 12% on O; and the lowest mode of the waves that double the cell, at q = (0, 1/2, 1), is 71 cm⁻¹, with 30% of its kinetic energy on Ta, 27% on Ca (16% on Ca1 and 11% on Ca2), 26% on W and 18% on O. A mode can be low because its atoms are heavy, so these shares needn't show which atom is held most loosely.", "At 300 K its phonons are strongly damped. Heat then also shifts their frequencies, which is left out, and can change the value by a third or more.", "A separate calculation of its harmonic spectrum, by frozen waves, found no imaginary mode at its own wavevectors.", "The remaining notes are on the crystal's structure and ground state.", "Another structure of this formula, one from the Materials Project in space group P2_1/c, lies 26 meV per atom below the crystal.", "The lowest calculated mixture of competing phases rests on the fitted energy of W, with which that metal's compounds are usually off by 0.1 eV for each of its atoms, and seldom by over 0.3. Alloys and other metal-rich compounds of W are left out in r²SCAN+U, and one of them might lower the mixture."]}, "run_times": {"this_property": ["Drawing of randomly displaced supercells: 3 s on 4 vCPUs (AMD EPYC).", "r²SCAN+U single point, 74 runs (spin-polarised): from 8 s (60 atoms, 6 k-points) to 1.7 min (100 atoms, 2×2×2 k-mesh) on 16 vCPUs, summing to 41 min.", "PBEsol+U single point (20 atoms, 32 k-points, spin-polarised): 10 s on 4 vCPUs (Intel Xeon).", "PBEsol+U single point (20 atoms, 196 k-points, spin-polarised): 19 s on 16 vCPUs (Intel Xeon).", "PBEsol+U relaxation (20 atoms, 32 k-points, spin-polarised, 6 steps): 10 s on 16 vCPUs (Intel Xeon).", "PBEsol+U single point with band energies, 2 runs (20 atoms, 196 k-points, spin-polarised): 19 s (bands at 10 k-points) and 21 s (bands at 47 k-points) on 16 vCPUs (Intel Xeon).", "PBEsol+U DFPT permittivity and Born charges with their ground state (20 atoms, 32 k-points, further k-points of its own for the field's response, spin-polarised): 18 s on 16 vCPUs (Intel Xeon).", "phono3py and FourPhonon, phonon Boltzmann transport with three-phonon scattering and randomly sampled four-phonon processes, after a fit of force constants to given forces (10 atoms, 1,215 three-phonon q-points): 5.7 min on 16 vCPUs (AMD EPYC).", "Together these used 13 vCPU-hours."]}}